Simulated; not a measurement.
{"fragment": "HCHO", "formula": "CH2O", "face": "θ-CuAl₂(001)", "about": "Part of a network of reactions for the thermal atomic layer deposition of CuAl2 on itself. The slab was cut from the crystal at rev-vdW-DF2's lattice (a = 6.044, c = 4.870 Å), and is 7.1 Å thick, with its lowest 55% of atoms held and Al outermost. In rev-vdW-DF2 it had the lowest surface energy of 29 endings of 9 low-index faces that aren't polar, each in its smallest cell, at chemical potentials midway between those of the film's equilibria with its two neighbouring solids. In rev-vdW-DF2's tests of this slab with Cl, CO and an adatom, a finer k-mesh than the energies' moved an energy of adsorption by up to 0.07 eV (5.8%), a wider cell (where the site was the same) by 0.02 eV (1.8%), and more held layers by 0.10 eV (8.0%), where the percentages are of those energies' mean size. The film is taken to be this form of the crystal, though it may grow in another, or be amorphous.", "method": "Plane-wave PAW DFT. rev-vdW-DF2 made the structures and vibrations, from starts that learned potentials proposed, and r²SCAN+rVV10, optB88-vdW and RPBE are single points on those structures. optB88-vdW is close kin to rev-vdW-DF2, so their agreement shows little, and RPBE has no dispersion, so it binds large fragments too weakly. A star marks what is adsorbed. Each fragment is alone in its cell on a clean face, where a film that grows is crowded and rough. Energies are electronic, with no zero-point energy unless they say so. The slab is Al64Cu24, with its lowest 48 atoms held, in a cell of 1.46 nm² by 22.5 Å, with a dipole correction. Its k-mesh is 3×3 for structures and 3×3 for energies, which are extrapolated from a Gaussian smearing of 0.2 eV. Each energy had a search for lower electronic states. rev-vdW-DF2's also tested for a magnet, and the other methods have spin only where it found one. Free molecules and solids were relaxed in rev-vdW-DF2 too, in cells and meshes of their own, and each method has one cutoff for them and the slab. Atoms count as bonded within 1.22 times the sum of their covalent radii plus 0.1 Å, and hollows of different stacking aren't told apart. Wavenumbers are with the slab held still, so by the reduced mass the stretch of a bond to one of its atoms is too low, by up to about half where that atom is much the lighter.", "search": "The learned potential PET-MAD relaxed 40 starts, which were made by docking it at random sites. It then tried 16 changes to the lowest. Another learned potential relaxed 96 more starts. DFT relaxed 2 of the proposed structures.", "known_errors": ["Against 9 binding energies of H, O and small molecules on Ru, Rh and Ir, derived from measurements, the mean absolute error was 0.33 eV (29% of the mean size) in rev-vdW-DF2, 0.49 (43%) in r²SCAN+rVV10, 0.33 (29%) in optB88-vdW and 0.29 (25%) in RPBE. In rev-vdW-DF2, all of them were too strong. RPBE's error is mostly that of NH₃ and two alkanes, which it binds too weakly or not at all. In rev-vdW-DF2, 7 differences between them of over 0.2 eV (0.61 on average) were 25% off, and 100% had the right sign. So rev-vdW-DF2 missed our pass mark (0.2 eV and 25%, with differences under 50% off and 85% right in sign). Trends between faces are barely tested. No measured case had a halogen, a precursor or a large ligand, or was on Mo or a compound.", "A random 75 early fragments were searched again, about three times as hard and from another seed. In rev-vdW-DF2 that found a state over 0.1 eV lower (3% of a mean formation energy) in 6 of them, by at most 0.8 eV. The larger ones among them had had about 50 to 65 starts on PET-MAD, where later ones have 112."], "adsorption_energy_eV": {"reaction": "HCHO(g) → HCHO*", "rev-vdW-DF2": -2.54, "r²SCAN+rVV10": -2.84, "optB88-vdW": -2.63, "RPBE": -1.89, "range": "0.95 eV, 38% of their mean size (0.30 eV without RPBE)", "signs": "agree"}, "formation_energy_eV": {"reaction": "CH4(g) + H2O(g) → HCHO* + 2 H2(g)", "rev-vdW-DF2": -0.2, "r²SCAN+rVV10": -0.23, "optB88-vdW": -0.36, "RPBE": 0.48, "range": "0.84 eV, 265% of their mean size (0.16 eV without RPBE)", "signs": "differ, but only by RPBE's"}, "desorption": {"about": "Whole, by detailed balance with an ideal gas, assuming that every collision sticks with no barrier, on 15 sites a nm². It may react sooner. The adsorbate's atoms vibrate harmonically on a rigid slab, with imaginary modes and those under 50 cm⁻¹ raised to that, which understates the entropy of what is loosely bound.", "°C": [200, 300, 400], "rev-vdW-DF2_zero_point_change_on_adsorbing_eV": 0.09, "free_energy_of_adsorption_at_10_Pa_eV": {"rev-vdW-DF2": [-1.2, -0.93, -0.67], "r²SCAN+rVV10": [-1.5, -1.23, -0.97], "optB88-vdW": [-1.29, -1.02, -0.76], "RPBE": [-0.55, -0.29, -0.02]}, "log10_rate_constant_per_s": {"rev-vdW-DF2": [-8.6, -4.1, -0.9], "r²SCAN+rVV10": [-11.8, -6.7, -3.2], "optB88-vdW": [-9.5, -4.9, -1.6], "RPBE": [-1.7, 1.6, 3.9], "range": [10.1, 8.3, 7.1], "range_without_RPBE": [3.2, 2.6, 2.3]}}, "in_rev-vdW-DF2": {"bonded": "C to 1 Al; O to 2 Al", "bonds_to_the_slab_Å": {"C1–Al(s)": [2.04], "O4–Al(s)": [1.88, 1.88]}, "own_bonds_Å": {"C1–H2": 1.1, "C1–H3": 1.1, "C1–O4": 1.51}, "bader_charge_e": -1.69, "bader_charges_e": {"C1": -0.27, "H2": 0.01, "H3": 0.01, "O4": -1.45}, "work_function_eV": {"clean": 4.06, "with_it": 3.96}, "largest_move_of_a_slab_atom_Å": 0.33, "wavenumbers_cm-1": "189 254 374 391 479 603 766 1157 1162 1400 2932 2991", "poses_and_their_eV_above_it_on_the_structures_mesh": [["C to 1 Al; O to 2 Al", 0.0], ["C to 1 Al; O to 2 Al", 0.17]], "structure_Å": "C1 0.00 0.00 1.84; H2 -0.64 0.62 2.49; H3 0.62 -0.64 2.49; O4 0.95 0.96 1.16; Al(s) -0.95 -0.95 0.31; Al(s) 2.10 0.06 -0.03; Al(s) 0.06 2.10 -0.03"}, "run_times": ["a search for a fragment's poses with the learned potential PET-MAD (92 atoms): 162 s on 16 vCPUs (AMD EPYC).", "relaxations with a learned potential, and not DFT (92 atoms): 11 s on one shared H100.", "rev-vdW-DF2 relaxation of a slab, 3 runs (88 to 92 atoms): 45 to 94 s each on 16 vCPUs (AMD EPYC).", "rev-vdW-DF2 single point on a slab, with a search for lower electronic states, 3 runs (88 to 92 atoms): 23 to 288 s each on 16 vCPUs (AMD EPYC).", "r²SCAN+rVV10 single point on a slab, with a search for lower electronic states, 2 runs (88 to 92 atoms): 96 to 118 s each on 16 vCPUs (AMD EPYC).", "optB88-vdW single point on a slab, with a search for lower electronic states, 2 runs (88 to 92 atoms): 29 to 44 s each on 16 vCPUs (AMD EPYC).", "RPBE single point on a slab, with a search for lower electronic states, 2 runs (88 to 92 atoms): 28 to 35 s each on 16 vCPUs (AMD EPYC).", "rev-vdW-DF2 force constants of an adsorbate by finite differences in the DFT code (92 atoms): 452 s on 16 vCPUs (AMD EPYC)."]}